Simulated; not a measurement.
{"formula": "Ba2NiAu6Ge", "space_group": "R-3m", "property": "relaxed structure and formation energy", "method": {"name": "r²SCAN", "program": "dft", "known_error": "On alloys and other crystals with few anions or none in our tests, it missed measured formation enthalpies by 0.05 eV per atom and volumes by 1.5% on average. Its competing phases and elements may have used any of our builds. Put on one zero, their energies agreed within 0.13 meV per atom in nine of ten, but about one magnetic run in fifty ended in another state."}, "notes": ["A learned potential took the relaxation's first steps, and DFT finished it. No distortion of lower symmetry was looked for, except any that an order of spins or orbitals brings, so the crystal may be unstable against one.", "The values with spin–orbit coupling rest on a further run, with no atom moved. All the others leave it out.", "The hull is built from a list of measured and predicted phases of these elements, in the same method. Most of those were relaxed by a learned potential and then loosely by DFT, which in a few left the potential's cell as it was.", "In our tests the cohesive energies of 22 transition metals missed by 0.4 eV per atom on average, and a compound carries its elements' errors in proportion.", "The states at the Fermi level are averaged over about 0.1 eV.", "The formation energy is relative to bcc Ba, ferromagnetic fcc Ni, fcc Au and diamond Ge.", "Our list of phases has no other structure of this formula, so none was compared."], "values": {"formation_energy_eV_per_atom": -0.485, "energy_above_hull_meV_per_atom": 91, "cohesive_energy_eV_per_atom": 3.8, "band_gap_eV": 0.0, "states_at_fermi_level_per_eV_per_atom": 0.38, "unenhanced_sommerfeld_coefficient_mJ_per_K2_per_mol_of_atoms": 0.9, "density_g_per_cm3": 11.07, "volume_Å3_per_atom": 23.82, "magnetic_order": "none", "formation_energy_with_spin_orbit_eV_per_atom": -0.48, "band_gap_with_spin_orbit_eV": 0.0, "states_at_fermi_level_with_spin_orbit_per_eV_per_atom": 0.38, "dimensions_of_bonding": 3, "is_polar": false, "nearest_neighbours_Å": {"Ni–Au": 2.5, "Au–Ge": 2.52, "Ba–Au": 3.54}, "neighbours": {"Ba": "12 Au (6 at 3.54, 3 at 3.56 and 3 at 3.59 Å)", "Ni": "6 Au at 2.50 Å", "Au": "1 Ni at 2.50 Å, 1 Ge at 2.52 Å (Ni–Au–Ge 158°), 4 Au (2 at 2.89 and 2 at 3.17 Å) and 4 Ba (2 at 3.54, 1 at 3.56 and 1 at 3.59 Å)", "Ge": "6 Au at 2.52 Å [octahedron, angles 78 to 102°]"}, "shortest_distances_of_other_pairs_Å": {"Ba–Ge": 3.9}, "lowest_mixture_of_other_formulas": [{"formula": "BaAu2", "space_group": "P6/mmm", "share_of_atoms": 0.32, "formation_energy_eV_per_atom": -0.816, "structure_is_from": "the Materials Project"}, {"formula": "BaAu5", "space_group": "P6/mmm", "share_of_atoms": 0.32, "formation_energy_eV_per_atom": -0.486, "structure_is_from": "the Materials Project"}, {"formula": "BaAu3Ge", "space_group": "P4/nmm", "share_of_atoms": 0.2, "formation_energy_eV_per_atom": -0.582, "structure_is_by_analogy": true}, {"formula": "Ni5Ge3", "space_group": "C2/c", "share_of_atoms": 0.16, "formation_energy_eV_per_atom": -0.27, "structure_is_from": "the Materials Project"}], "energy_above_that_mixture_meV_per_atom": 91}, "structure": {"cell": {"a": 6.809, "c": 17.799}, "sites": [["Ba", "6c", 0, 0, 0.2809], ["Ni", "3a", 0, 0, 0], ["Au", "18h", 0.1414, 0.8586, 0.1043], ["Ge", "3b", 0, 0, 0.5]], "relaxed_in": "r²SCAN", "before_relaxation": {"source": "a calculated one from the Alexandria database", "space_group": "R-3m", "cell": {"a": 6.884, "c": 18.138}, "sites": [["Ba", "6c", 0, 0, 0.2798], ["Ni", "3a", 0, 0, 0], ["Au", "18h", 0.1421, 0.8579, 0.1036], ["Ge", "3b", 0, 0, 0.5]]}}, "notes_on_the_results": {"notes": ["No lower state came from starting with parallel or opposed spins."]}, "run_times": {"relaxation_and_ground_state": ["The learned potential PET-OMat, first guess at the structure, which DFT may not use (10 atoms): 7 s on 4 vCPUs (AMD EPYC).", "r²SCAN single point, 8 runs (10 atoms): from 13 s (5×5×5 k-mesh, light settings) to 30 s (432 k-points) on 4 vCPUs (Intel Xeon), summing to 2.7 min.", "r²SCAN single point, 3 runs (20 atoms, spin-polarised, light settings): from 10 s (75 k-points) to 46 s (100 k-points) on 16 vCPUs, summing to 83 s.", "r²SCAN relaxation (10 atoms, 196 k-points, 5 steps): 8 s on 16 vCPUs (AMD EPYC).", "r²SCAN single point with band energies (10 atoms, 6×6×6 k-mesh, bands at 111 k-points): 11 s on 16 vCPUs (AMD EPYC).", "r²SCAN single point with density of states (10 atoms, 108 k-points, 864-point k-mesh for the density of states): 15 s on 16 vCPUs (Intel Xeon).", "r²SCAN+SOC single point with density of states (10 atoms, 108 k-points, 864-point k-mesh for the density of states): 20 s on 16 vCPUs (AMD EPYC).", "Together these used 48 vCPU-minutes."]}}